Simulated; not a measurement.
{"molecule": "HfH(iPr)3", "what": "How hydridotriisopropylhafnium ionises, takes up an electron and breaks into ions, in the gas", "formula": "C9H22Hf", "ligands": {"iPr": "isopropyl"}, "about": "Each species is calculated as one molecule in vacuum, in its lowest form found. Molecules are chosen to fill series, and some have never been made.", "series": ["The ions of MH(iPr)3, in the gas", "The ions of HfHX3, in the gas", "Ions by the loss of H from MH(iPr)3, in the gas", "Ions by the loss of H from HfHX3, in the gas", "Ions by the loss of iPr from MH(iPr)3, in the gas", "Ions by the loss of X from HfHX3, in the gas"], "method": {"program": "PySCF 2.15.1, with density fitting. Our own code converges most of its orbitals, by direct minimisation, moves the atoms, and does some of its sums in a faster order.", "structures": "Relaxed in ωB97X-D3(BJ) and def2-TZVP (def2-SVP on C and H past 12 atoms), with core potentials beyond Kr, and with diffuse s and p functions for an anion. Differences of its forces gave the harmonic vibrations. Hirshfeld's charges and spins rest on spherical, spin-restricted Hartree–Fock atoms in their ground configurations, with fractional fillings.", "search": "A neutral's shapes, conformers and spins were searched with the learned potential OrbMol-v2, and then with DFT. Each ion was relaxed in its likely spins, first in def2-SVP, from the neutral's structure, from forms that the potential proposed and, with up to 8 atoms, from stretched and bent ones. It's the lowest form that any start reached, even if its bonds changed. Other isomers weren't searched for, and may lie lower.", "energies": "Differences of single points on those structures, with all electrons and scalar relativity (X2C), in x2c-TZVPPall with diffuse s, p and d functions (on H, x2c-TZVPall with a diffuse s). Each electronic state is the lowest found in ωB97X-D3(BJ), and the other methods start from it. Open shells are unrestricted, and so is a singlet where that was found to lower it. The main method is ωB97M-V, whose VV10 term is added after convergence, and B2GP-PLYP is a double hybrid. Each species has the spin that is lowest in ωB97M-V, unless all three other functionals put another lower. PBE0, and r²SCAN more so, tend to spread a hole or an extra electron too widely, which makes such ions too stable. An anion counts only if it holds its electron, in ωB97M-V and at its own structure, since the energy of one that doesn't depends on the basis.", "shared_terms": "Every method's value includes the same spin–orbit shift, from two-component X2C with Boettger's screening, in a split-valence basis, with 30% exact and 70% non-collinear Slater exchange, whose spin part is scaled where a transition metal's spin would otherwise change. In tests that scaling itself lowered a state by up to 0.14 eV (2% of an ionisation energy), and which states had it isn't recorded. The shift can also miss much of a degenerate level's lowering, which matters most in small radicals of heavy metals. Adiabatic values and thresholds are for 0 K, with the same unscaled zero-point energies. Vertical ones have none. An affinity is positive where the anion lies below the neutral.", "neutrals_whose_search_was_refined_in_PBE0-D3(BJ)_in_dft": ["HfH(iPr)3", "Hf(iPr)3", "iPr"]}, "checks_against_measurements": ["On 24 measured vertical ionisation energies of transition metals' compounds (d⁰ and d¹⁰ halides and oxides, metallocenes and two carbonyls), ωB97M-V is off by a mean of 0.22 eV (2.3%), which passes the limit of 5% that was set beforehand, as do its trends. It had no case like this one, so this counts as unchecked.", "On 23 measured adiabatic ionisation energies of transition metals' compounds (small oxides, carbonyls, Cp compounds and three monofluorides), ωB97M-V is off by a mean of 0.22 eV (2.9%), which passes the limit of 5% that was set beforehand, as do its trends. It had no case like this one, so this counts as unchecked.", "On 36 measured adiabatic electron affinities of transition metals' compounds (mostly oxides and carbonyls, with only two halides), ωB97M-V is off by a mean of 0.20 eV (9.8%), which passes the limit of 12% that was set beforehand, as do its trends. It had no case like this one, so this counts as unchecked.", "On 14 measured vertical detachment energies (two thirds of them of metal halides' closed-shell anions), ωB97M-V is off by a mean of 0.13 eV (2.7%), but that is too few to judge. It gave no value for 1 more. Its mean signed error is -2.0%, and its largest is 0.22 eV. Its differences between related molecules are 17% off, and 5 of the 5 that are clearly not zero have the right sign. The other methods' mean errors are PBE0-D3(BJ) 11.1% on 14, r²SCAN-D4 15.0% on 14, B2GP-PLYP-D3(BJ) 5.4% on 14, CCSD(T) 1.2% on 14.", "On 16 measured thresholds of dissociative ionisation (of halomethanes, three hydrides and three carbonyls), ωB97M-V is off by a mean of 0.25 eV (2.1%), which passes the limit of 3% that was set beforehand, as do its trends. It had no case like this one, so this counts as unchecked.", "Vertical affinities and the other thresholds have no check of their own."], "check_of_the_search": "120 of these molecules, of up to 25 atoms, were drawn at random and calculated again from other starts, with twice the search. Of 63 main-group ones, 59 kept their ionisation energies and adiabatic affinity within 0.05 eV (about 0.5% of an ionisation energy), and in 1 a value changed by over 0.2 eV or only one search found the ion. Of 57 with a transition metal, 54 kept their ionisation energies and adiabatic affinity within 0.05 eV (about 0.5% of an ionisation energy), and in none a value changed by over 0.2 eV or only one search found the ion.", "check_in_a_second_code": "Psi4 1.11 repeated ωB97M-V's single points for 56 small molecules drawn at random, from its own first guess and with no search for the electronic state. Of 99 adiabatic ionisation energies and affinities, 88 agree within 0.02 eV (about 0.2% of an ionisation energy, or 1% of an affinity), and 9 differ by over 0.1 eV. In 8 of those Psi4's total energies are the higher, as they would be if it stopped in a higher state. The median difference is 0.3 meV. ", "ionisation": {"vertical_ionisation_energy": {"eV": {"ωB97M-V": 8.37, "PBE0-D3(BJ)": 8.01, "r²SCAN-D4": 7.73, "B2GP-PLYP-D3(BJ)": 8.29}, "agreement": "They agree on its sign, and span 0.64 eV (8% of ωB97M-V's).", "of_which_eV": {"spin–orbit": -0.01}}, "adiabatic_ionisation_energy": {"the_ion_is": "rearranged", "eV": {"ωB97M-V": 7.34, "PBE0-D3(BJ)": 7.19, "r²SCAN-D4": 7.06, "B2GP-PLYP-D3(BJ)": 7.33}, "agreement": "They agree on its sign, and span 0.28 eV (4% of ωB97M-V's).", "of_which_eV": {"zero-point": 0.03, "spin–orbit": 0.0}}, "the_ion's_relaxation_from_the_neutral's_structure_in_ωB97M-V_eV": -1.08, "the_orbital_that_is_emptied_in_ωB97M-V": {"percent_on": {"C 2p": 59, "H 1s": 17, "Hf 5d": 17}, "rms_radius_Å": 1.7, "without_that_electron_it_is_a": "doublet"}, "notes": ["HfH(iPr)3⁺ has 1 new Hf–C contact at a bonding distance (2.58 Å) and 2 new Hf–H contacts at a bonding distance (2.21, 2.22 Å).", "A spectrum is unlikely to show the adiabatic value, since that form is so unlike the neutral, and a barrier may lie between them."]}, "attachment": {"adiabatic_electron_affinity": {"eV": {"ωB97M-V": -0.14, "PBE0-D3(BJ)": -0.16, "r²SCAN-D4": -0.11, "B2GP-PLYP-D3(BJ)": -0.22}, "agreement": "They agree on its sign, and span 0.11 eV (79% of ωB97M-V's).", "of_which_eV": {"zero-point": 0.11, "spin–orbit": -0.02}}, "anion's_vertical_detachment_energy": {"eV": {"ωB97M-V": 0.48, "PBE0-D3(BJ)": 0.48, "r²SCAN-D4": 0.55, "B2GP-PLYP-D3(BJ)": 0.39}, "agreement": "They agree on its sign, and span 0.16 eV (33% of ωB97M-V's).", "of_which_eV": {"spin–orbit": 0.01}}, "the_extra_electron's_orbital_in_the_relaxed_anion_in_ωB97M-V": {"percent_on": {"Hf 5d": 84, "Hf 6s": 8}, "rms_radius_Å": 1.8, "without_that_electron_it_is_a": "singlet"}, "notes": ["At the neutral's structure, HfH(iPr)3⁻ isn't bound in these calculations, so no vertical affinity is given.", "In ωB97M-V the anion lies above the neutral and a free electron, so it's at best metastable."]}, "breaking": {"a_threshold_is": "The least energy that an electron has to bring, for two parts at rest in their lowest forms. An ion can appear later than that, since no barrier or rate of breaking is calculated, and attachment happens only at the molecule's resonances, which aren't calculated either. A negative threshold means that the step gives out energy. To break a bond into neutrals or an ion pair, an electron usually has to excite the molecule first, which can take several eV more than the energy given. Only the breaks that are listed were calculated, and another, such as one within a ligand or the loss of H2 or HX, may need less.", "breaks": [{"parts": [{"species": "Hf(iPr)3", "name": "triisopropylhafnium", "spins": {"Hf(iPr)3": "doublet", "Hf(iPr)3⁺": "singlet", "Hf(iPr)3⁻": "singlet"}, "in_ωB97M-V_eV": {"adiabatic ionisation energy, to Hf(iPr)3⁺ (rearranged)": 4.86, "adiabatic electron affinity": 0.43}, "notes": ["Hf(iPr)3⁺ has 2 new Hf–C contacts at a bonding distance (2.55 Å) and 3 new Hf–H contacts at a bonding distance (2.19 Å)."]}, {"species": "H", "name": "hydrogen atom", "spins": {"H": "doublet", "H⁺": "singlet", "H⁻": "singlet"}, "in_ωB97M-V_eV": {"adiabatic ionisation energy": 13.45, "adiabatic electron affinity": 0.76}}], "thresholds": [{"bond dissociation energy at 0 K": "HfH(iPr)3 → Hf(iPr)3 + H", "eV": {"ωB97M-V": 3.66, "PBE0-D3(BJ)": 3.45, "r²SCAN-D4": 3.48, "B2GP-PLYP-D3(BJ)": 3.54}, "agreement": "They agree on its sign, and span 0.21 eV (6% of ωB97M-V's).", "of_which_eV": {"zero-point": -0.18, "spin–orbit": 0.0}}, {"dissociative ionisation": "e⁻ + HfH(iPr)3 → Hf(iPr)3⁺ (rearranged) + H + 2 e⁻", "eV": {"ωB97M-V": 8.53, "PBE0-D3(BJ)": 8.35, "r²SCAN-D4": 8.37, "B2GP-PLYP-D3(BJ)": 8.42}, "agreement": "They agree on its sign, and span 0.18 eV (2% of ωB97M-V's).", "of_which_eV": {"zero-point": -0.13, "spin–orbit": 0.0}, "dissociation_energy_of_HfH(iPr)3⁺_into_these_in_ωB97M-V_eV": 1.19}, {"dissociative ionisation": "e⁻ + HfH(iPr)3 → Hf(iPr)3 + H⁺ + 2 e⁻", "eV": {"ωB97M-V": 17.12, "PBE0-D3(BJ)": 17.09, "r²SCAN-D4": 17.09, "B2GP-PLYP-D3(BJ)": 17.11}, "agreement": "They agree on its sign, and span 0.03 eV (0% of ωB97M-V's).", "of_which_eV": {"zero-point": -0.18, "spin–orbit": 0.0}, "dissociation_energy_of_HfH(iPr)3⁺_into_these_in_ωB97M-V_eV": 9.78}, {"dissociative attachment": "e⁻ + HfH(iPr)3 → Hf(iPr)3⁻ + H", "eV": {"ωB97M-V": 3.23, "PBE0-D3(BJ)": 3.09, "r²SCAN-D4": 3.1, "B2GP-PLYP-D3(BJ)": 3.03}, "agreement": "They agree on its sign, and span 0.20 eV (6% of ωB97M-V's).", "of_which_eV": {"zero-point": -0.25, "spin–orbit": 0.02}, "dissociation_energy_of_HfH(iPr)3⁻_into_these_in_ωB97M-V_eV": 3.09}, {"dissociative attachment": "e⁻ + HfH(iPr)3 → Hf(iPr)3 + H⁻", "eV": {"ωB97M-V": 2.9, "PBE0-D3(BJ)": 2.87, "r²SCAN-D4": 2.81, "B2GP-PLYP-D3(BJ)": 3.03}, "agreement": "They agree on its sign, and span 0.22 eV (8% of ωB97M-V's).", "of_which_eV": {"zero-point": -0.18, "spin–orbit": 0.0}, "dissociation_energy_of_HfH(iPr)3⁻_into_these_in_ωB97M-V_eV": 2.76}, {"ion pair": "e⁻ + HfH(iPr)3 → Hf(iPr)3⁺ (rearranged) + H⁻ + e⁻", "eV": {"ωB97M-V": 7.76, "PBE0-D3(BJ)": 7.76, "r²SCAN-D4": 7.69, "B2GP-PLYP-D3(BJ)": 7.91}, "agreement": "They agree on its sign, and span 0.22 eV (3% of ωB97M-V's).", "of_which_eV": {"zero-point": -0.13, "spin–orbit": 0.0}}]}, {"parts": [{"species": "HfH(iPr)2", "name": "hydridodiisopropylhafnium", "spins": {"HfH(iPr)2": "doublet", "HfH(iPr)2⁺": "singlet", "HfH(iPr)2⁻": "singlet"}, "in_ωB97M-V_eV": {"adiabatic ionisation energy, to HfH(iPr)2⁺ (rearranged)": 5.27, "adiabatic electron affinity": 0.39}, "notes": ["HfH(iPr)2⁺ has 2 new Hf–C contacts at a bonding distance (2.56 Å) and 3 new Hf–H contacts at a bonding distance (2.17, 2.18 Å).", "In the search's def2-SVP, the lowest form with the neutral's bonds is a triplet 2.3 eV higher, which may not be a minimum."]}, {"species": "iPr", "name": "isopropyl radical", "spins": {"iPr": "doublet", "iPr⁺": "singlet", "iPr⁻": "singlet"}, "in_ωB97M-V_eV": {"adiabatic ionisation energy": 7.24, "adiabatic electron affinity": -0.29}}], "thresholds": [{"bond dissociation energy at 0 K": "HfH(iPr)3 → HfH(iPr)2 + iPr", "eV": {"ωB97M-V": 3.25, "PBE0-D3(BJ)": 3.08, "r²SCAN-D4": 2.94, "B2GP-PLYP-D3(BJ)": 3.25}, "agreement": "They agree on its sign, and span 0.31 eV (10% of ωB97M-V's).", "of_which_eV": {"zero-point": -0.14, "spin–orbit": 0.04}}, {"dissociative ionisation": "e⁻ + HfH(iPr)3 → HfH(iPr)2⁺ (rearranged) + iPr + 2 e⁻", "eV": {"ωB97M-V": 8.52, "PBE0-D3(BJ)": 8.35, "r²SCAN-D4": 8.23, "B2GP-PLYP-D3(BJ)": 8.54}, "agreement": "They agree on its sign, and span 0.31 eV (4% of ωB97M-V's).", "of_which_eV": {"zero-point": -0.11, "spin–orbit": 0.04}, "dissociation_energy_of_HfH(iPr)3⁺_into_these_in_ωB97M-V_eV": 1.18}, {"dissociative ionisation": "e⁻ + HfH(iPr)3 → HfH(iPr)2 + iPr⁺ + 2 e⁻", "eV": {"ωB97M-V": 10.49, "PBE0-D3(BJ)": 10.45, "r²SCAN-D4": 10.37, "B2GP-PLYP-D3(BJ)": 10.58}, "agreement": "They agree on its sign, and span 0.21 eV (2% of ωB97M-V's).", "of_which_eV": {"zero-point": -0.13, "spin–orbit": 0.04}, "dissociation_energy_of_HfH(iPr)3⁺_into_these_in_ωB97M-V_eV": 3.16}, {"dissociative attachment": "e⁻ + HfH(iPr)3 → HfH(iPr)2⁻ + iPr", "eV": {"ωB97M-V": 2.87, "PBE0-D3(BJ)": 2.73, "r²SCAN-D4": 2.61, "B2GP-PLYP-D3(BJ)": 2.79}, "agreement": "They agree on its sign, and span 0.26 eV (9% of ωB97M-V's).", "of_which_eV": {"zero-point": -0.21, "spin–orbit": 0.04}, "dissociation_energy_of_HfH(iPr)3⁻_into_these_in_ωB97M-V_eV": 2.72}, {"dissociative attachment": "e⁻ + HfH(iPr)3 → HfH(iPr)2 + iPr⁻", "eV": {"ωB97M-V": 3.54, "PBE0-D3(BJ)": 3.49, "r²SCAN-D4": 3.36, "B2GP-PLYP-D3(BJ)": 3.6}, "agreement": "They agree on its sign, and span 0.24 eV (7% of ωB97M-V's).", "of_which_eV": {"zero-point": -0.19, "spin–orbit": 0.04}, "dissociation_energy_of_HfH(iPr)3⁻_into_these_in_ωB97M-V_eV": 3.4}, {"ion pair": "e⁻ + HfH(iPr)3 → HfH(iPr)2⁺ (rearranged) + iPr⁻ + e⁻", "eV": {"ωB97M-V": 8.81, "PBE0-D3(BJ)": 8.76, "r²SCAN-D4": 8.65, "B2GP-PLYP-D3(BJ)": 8.89}, "agreement": "They agree on its sign, and span 0.24 eV (3% of ωB97M-V's).", "of_which_eV": {"zero-point": -0.16, "spin–orbit": 0.04}}]}], "notes": ["In ωB97M-V the lowest dissociative ionisation here is e⁻ + HfH(iPr)3 → HfH(iPr)2⁺ (rearranged) + iPr + 2 e⁻, at 8.52 eV. Another is lower in B2GP-PLYP-D3(BJ).", "Of the thresholds given, the lowest whose ion keeps its own bonds is e⁻ + HfH(iPr)3 → HfH(iPr)2 + iPr⁺ + 2 e⁻, at 10.49 eV.", "In ωB97M-V the lowest dissociative attachment here is e⁻ + HfH(iPr)3 → HfH(iPr)2⁻ + iPr, at 2.87 eV. It's the lowest in the other methods too."]}, "structures": [{"species": "HfH(iPr)3", "spin": "singlet", "in_ωB97X-D3(BJ)": {"parts": [{"part": "Hf", "count": 1, "Hirshfeld_charge_e": 0.63}, {"part": "H", "count": 1, "distances_Å": {"Hf–H": 1.891}, "Hirshfeld_charge_e": -0.21}, {"part": "iPr", "count": 1, "distances_Å": {"Hf–C": 2.209}, "Hirshfeld_charge_e": -0.15}, {"part": "iPr", "count": 2, "distances_Å": {"Hf–C": 2.196}, "Hirshfeld_charge_e": -0.13}], "angles_degrees": {"C–Hf–C": [106, 107, 110], "C–Hf–H": [109, 116]}, "zero_point_energy_eV": 7.679, "atoms_Å": "Hf 0.000 0.000 0.000; H -0.963 1.018 1.271; C -2.351 -1.648 -0.976; C -1.021 -1.941 -0.263; C -0.132 -2.898 -1.069; H -2.978 -0.932 -0.413; H -2.959 -2.560 -1.121; H -2.186 -1.218 -1.980; H -1.237 -2.387 0.728; H -0.665 -3.826 -1.352; H 0.769 -3.197 -0.508; H 0.214 -2.438 -2.013; C 0.704 2.279 -1.467; C -0.071 1.035 -1.935; C 0.496 0.407 -3.205; H 0.549 3.161 -2.113; H 1.791 2.085 -1.441; H 0.406 2.608 -0.447; H -1.133 1.319 -2.089; H 1.523 0.033 -3.046; H 0.543 1.123 -4.048; H -0.114 -0.448 -3.539; C 2.211 0.701 1.487; C 2.084 -0.470 0.505; C 3.235 -0.616 -0.483; H 2.774 0.469 2.406; H 2.690 1.571 1.008; H 1.218 1.069 1.861; H 1.964 -1.411 1.085; H 3.346 0.290 -1.104; H 4.209 -0.785 0.013; H 3.066 -1.460 -1.171"}}, {"species": "HfH(iPr)3⁺", "spin": "doublet", "⟨S²⟩_in_ωB97M-V": 0.75, "starts_relaxed": {"by the learned potential": 32, "by DFT": 3}, "in_ωB97X-D3(BJ)": {"parts": [{"part": "Hf", "count": 1, "Hirshfeld_charge_e": 0.56, "Hirshfeld_spin": 0.16}, {"part": "H", "count": 1, "distances_Å": {"Hf–H": 1.852}, "Hirshfeld_charge_e": -0.18, "Hirshfeld_spin": 0.0}, {"part": "iPr", "count": 2, "distances_Å": {"Hf–C": 2.157}, "Hirshfeld_charge_e": 0.09, "Hirshfeld_spin": 0.0}, {"part": "iPr", "count": 1, "distances_Å": {"Hf–C": 2.458}, "Hirshfeld_charge_e": 0.44, "Hirshfeld_spin": 0.82}], "angles_degrees": {"C–Hf–C": [94, 113, 125], "C–Hf–H": [87, 111, 118]}, "zero_point_energy_eV": 7.706, "atoms_Å": "Hf 0.000 0.000 0.000; H -1.514 -0.270 1.032; C 2.514 -0.926 -0.291; C 1.923 -0.255 0.945; C 1.254 -1.273 1.855; H 3.131 -1.810 -0.059; H 1.723 -1.337 -0.974; H 3.102 -0.232 -0.910; H 2.604 0.427 1.463; H 0.238 -1.628 1.479; H 1.801 -2.226 1.950; H 1.030 -0.875 2.854; C 0.110 2.632 2.033; C -0.194 2.375 0.602; C 0.835 2.535 -0.483; H -0.601 2.112 2.695; H -0.012 3.716 2.239; H 1.142 2.361 2.297; H -1.252 2.433 0.303; H 0.878 1.718 -1.252; H 1.848 2.656 -0.082; H 0.573 3.407 -1.109; C -0.833 -1.782 -1.680; C -0.409 -0.377 -2.092; C -1.584 0.596 -2.158; H -1.835 -2.075 -2.033; H -0.969 -1.914 -0.555; H -0.109 -2.553 -1.980; H 0.244 -0.356 -2.971; H -2.454 0.201 -2.706; H -2.012 0.817 -1.145; H -1.302 1.558 -2.613"}}, {"species": "HfH(iPr)3⁻", "spin": "doublet", "⟨S²⟩_in_ωB97M-V": 0.75, "starts_relaxed": {"by the learned potential": 32, "by DFT": 3}, "in_ωB97X-D3(BJ)": {"parts": [{"part": "Hf", "count": 1, "Hirshfeld_charge_e": 0.4, "Hirshfeld_spin": 0.79}, {"part": "H", "count": 1, "distances_Å": {"Hf–H": 1.963}, "Hirshfeld_charge_e": -0.27, "Hirshfeld_spin": 0.03}, {"part": "iPr", "count": 2, "distances_Å": {"Hf–C": 2.283}, "Hirshfeld_charge_e": -0.37, "Hirshfeld_spin": 0.06}, {"part": "iPr", "count": 1, "distances_Å": {"Hf–C": 2.313}, "Hirshfeld_charge_e": -0.39, "Hirshfeld_spin": 0.07}], "angles_degrees": {"C–Hf–C": [100, 102, 127], "C–Hf–H": [97, 99, 136]}, "zero_point_energy_eV": 7.567, "atoms_Å": "Hf 0.000 0.000 0.000; H 0.104 -0.303 1.937; C -2.989 -0.593 -0.264; C -1.717 -1.418 -0.503; C -1.822 -2.295 -1.748; H -2.879 0.099 0.596; H -3.893 -1.206 -0.059; H -3.221 0.037 -1.143; H -1.582 -2.083 0.383; H -2.705 -2.973 -1.738; H -0.926 -2.928 -1.875; H -1.910 -1.684 -2.665; C 0.448 2.975 -1.310; C -0.514 1.786 -1.377; C -0.644 1.283 -2.823; H 0.149 3.818 -1.973; H 1.468 2.683 -1.624; H 0.533 3.377 -0.285; H -1.516 2.133 -1.045; H 0.302 0.845 -3.193; H -0.914 2.089 -3.542; H -1.414 0.498 -2.920; C 3.077 0.704 0.326; C 2.220 -0.311 -0.443; C 2.705 -0.472 -1.884; H 4.152 0.422 0.377; H 3.037 1.702 -0.148; H 2.726 0.829 1.367; H 2.323 -1.295 0.074; H 2.611 0.478 -2.443; H 3.774 -0.774 -1.959; H 2.114 -1.225 -2.436"}}], "run_times": ["ωB97X-D3(BJ) relaxations of a neutral species, with its vibrations, and its single points in four functionals and with spin–orbit coupling, and its ions at that structure, its Hartree–Fock orbitals and its dipole in small fields, in PySCF, 2 runs (31 to 32 atoms): 2,118 to 2,368 s each on 16 vCPUs (AMD EPYC, Intel Xeon).", "search over the ions' shapes, conformers and spins, with the learned potential OrbMol-v2, 4 runs (10 to 32 atoms): 55 to 525 s each on 4 vCPUs (AMD EPYC).", "ωB97X-D3(BJ) relaxations of a cation, with its vibrations, and its single points in four functionals and with spin–orbit coupling, in PySCF, 2 runs (31 to 32 atoms): 1,979 to 2,025 s each on 16 vCPUs (Intel Xeon).", "ωB97X-D3(BJ) relaxations of an anion, with its vibrations, and its single points in four functionals and with spin–orbit coupling, in PySCF, 2 runs (31 to 32 atoms): 2,623 to 2,697 s each on 16 vCPUs (AMD EPYC, Intel Xeon).", "ωB97X-D3(BJ) relaxations of a neutral species, with its vibrations, and its single points in four functionals and with spin–orbit coupling, and its ions at that structure, its Hartree–Fock orbitals and its dipole in small fields, in PySCF, 2 runs (1 to 10 atoms): 6 to 272 s each on 4 vCPUs (AMD EPYC).", "ωB97X-D3(BJ) relaxations of a cation, with its vibrations, and its single points in four functionals and with spin–orbit coupling, in PySCF, 2 runs (1 to 10 atoms): 4 to 163 s each on 4 vCPUs (AMD EPYC).", "ωB97X-D3(BJ) relaxations of an anion, with its vibrations, and its single points in four functionals and with spin–orbit coupling, in PySCF, 2 runs (1 to 10 atoms): 4 to 250 s each on 4 vCPUs (AMD EPYC).", "search over shapes, conformers and spins, with the learned potential OrbMol-v2 (22 atoms): 80 s on 4 vCPUs (AMD EPYC).", "ωB97X-D3(BJ) relaxations of a neutral species, with its vibrations, and its single points in four functionals and with spin–orbit coupling, and its ions at that structure, its Hartree–Fock orbitals and its dipole in small fields, in PySCF (22 atoms): 1,481 s on 8 vCPUs (AMD EPYC).", "ωB97X-D3(BJ) relaxations of a cation, with its vibrations, and its single points in four functionals and with spin–orbit coupling, in PySCF (22 atoms): 1,327 s on 8 vCPUs (AMD EPYC).", "ωB97X-D3(BJ) relaxations of an anion, with its vibrations, and its single points in four functionals and with spin–orbit coupling, in PySCF (22 atoms): 2,197 s on 8 vCPUs (AMD EPYC)."]}